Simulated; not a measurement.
{"subject": "A step of wet etching: the Si–N bond of Si(NH₂)(OH)₂–NH₂, attacked in water by H₂PO₄⁻, with 3 further water molecules", "context": "The cluster is a free molecule that stands for one site of silicon nitride, with no lattice to hold it. The etchant is met in hot phosphoric acid. Clusters and etchants are crossed systematically, so this needn't be a workable etch, and one step's rate isn't a film's etch rate.", "cluster_smiles": "N[Si:1](O)(O)[NH2:2]", "etchant_smiles": "[O-:3]P(O)(O)=O", "numbered_atoms": "1 is the centre, 2 leaves it, and 3 or an atom like it attacks. Protons on N, O, S and halogens are free to move, so the names are of the starting forms.", "total_charge": -1, "method": {"search": "A learned potential (OrbMol-v2), with a correction for the solvent that we fitted to DFT, searched at random for the complexes, intermediates and saddles, with protons passing directly or by way of the other molecules. It kept only paths on which the named etchant breaks the named bond, though a water may bind the centre too, and which leave the cluster's other bonds whole. So an attack by another of the molecules, on another bond or on a capping group may be faster. Most of that search ran on a quicker network that we taught to copy the potential, which then refined the lowest. All structures are closed shells, so no path by way of radicals, or of the solid's own electrons and holes, was searched.", "structures_and_vibrations": "B3LYP-D4 in PySCF, in a C-PCM continuum of water with SMD's radii (but at least 2 Å for metals), then converged the lowest candidates, followed each saddle downhill to both its ends by relaxations in short steps, and gave the vibrations, by differences of its forces. Its basis is def2-SVP on H to F, and def2-TZVP on heavier atoms without the main groups' f functions, with diffuse functions on N, chalcogens and halogens. Every structure, vibration and energy here is from DFT or beyond. ", "energies": "Final energies are single points by PySCF, in the def2-TZVPD basis with density fitting, in SMD's continuum of water at 25 °C, with SMD18's radii for Br and I and at least 2 Å for each metal. Elements past Kr have def2's scalar-relativistic core potentials, and there is no other relativity, no spin–orbit coupling and no counterpoise correction. The second continuum is C-PCM, with 1.2 times the van der Waals radii (1.32 Å for H, and at least 2.4 Å for metals) and no surface tensions. The values in a vacuum are on the same structures. There most ions with two or more negative charges don't bind their last electrons, which only the basis holds in. CCSD(T) is a composite estimate of its basis limit in a vacuum, with ωB97M-V's solvation energy added: Hartree–Fock in quadruple zeta, MP2's correlation extrapolated from triple and quadruple zeta (both by PySCF), and Psi4's DLPNO-CCSD(T) less its local MP2 in triple zeta, with its normal cut-offs, but for a tight one on pairs and looser ones on triples. The bases are jun-cc-pV(n+d)Z for H, B to F and Al to Cl, cc-pwCVnZ for the d block, and aug-cc-pwCVnZ less its highest diffuse shell for the heavier p block, with core potentials from Cu on. The d block's outer cores and the heavier p block's d shells are correlated, and other cores are frozen. On 14 small reactions of ours, the local approximation was 0.014 eV (0.6% of their mean size) from canonical CCSD(T) on average, and at most 0.04 eV (3%), and bound every complex a little too weakly.", "charges_and_bond_orders": "Charges, Wiberg's bond orders (both in intrinsic atomic orbitals) and frontier levels are ωB97M-V's in SMD. Atoms are numbered by their lines in that point's own structure, and angles are in degrees.", "free_energies": "A free energy adds to each method's energy the zero-point and thermal terms of a rigid rotor and harmonic oscillator, with Grimme's free-rotor entropy for soft modes, at 1 mol/L. Each state is the lowest arrangement that was found for it, with no symmetry number or entropy of conformers, so values are for one bond. Changes of conformer and of hydrogen bonds, the moves of protons away from an intermediate's centre or within the reactants' and products' complexes, and a metal's uptake of water are all taken to be fast.", "barriers_and_rates": "The barrier is the largest rise in free energy along the path, from the separate reactants, their complex, or any intermediate that is reached before that rise's top. B3LYP-D4, with estimated thermal terms, judges which minima off the path are so reached. But where such a minimum seemed deep enough to raise the barrier, and its way in lay within about 30 kJ/mol of that top, ωB97M-V at 25 °C settles it for all methods. Every method's barrier is along the path that is lowest by ωB97M-V, which needn't be its own lowest. Rates are Eyring's, with no tunnelling or recrossing. The continuum is that of pure water at 25 °C at every temperature, which is a rough stand-in for a hot or concentrated bath, and its own entropy is counted in the energy. Bringing molecules together costs a gas's entropy here, so a barrier from the separate reactants probably grows too fast with temperature, by roughly 15 kJ/mol in 100 K, and these rates give no reliable activation energy."}, "known_errors": "These calculations missed their check against measurements, in every method. On 31 measured rates of molecules in water, ωB97M-V's barriers are 13 kJ/mol (17%) off on average, which is over a hundredfold in rate. It orders 49 of 53 clearly different pairs of molecules' rates rightly, but its differences are about as far off as the measured ones are large. Against 19 etch rates of Si, Ge and their compounds, each taken as one site's barrier, it's 27 kJ/mol (30%) off, and orders only 16 of 21 clear pairs rightly, so it doesn't predict selectivities. Its 22 activation energies are 30 kJ/mol (51%) too low on average. No molecule tested an oxidation, fluoride's attack on Si, or any bond of Si or Ge but Si–O, and nothing tested HfO₂, ZrO₂, a low-k film or any III–V compound but AlN. For Si–N bonds, ωB97M-V's barriers are 38 kJ/mol (40%) too low on average against six etch rates of silicon nitride, and they wrongly make it faster than silica in dilute HF. In our own tests, three new searches in place of the one, with an earlier and less thorough way of following them up, moved 102 barriers by 4 kJ/mol (6%) on average, 13 of them by over 10, and by at most 26. Converging and vibrating the structures again in a triple-zeta basis on every atom moved 21 smaller cases' barriers by 1.2 kJ/mol (1.4%) on average, and by at most 4. The forces leave out the grid's response. Adding it, on a finer grid, moved 34 structures' free energies by 0.3 kJ/mol on average (0.4% of a typical barrier), and by at most 3.", "separate_reactants": {"about": "The zero of every level is the cluster alone at 1 mol/L, and the etchant together with its waters at 1 mol/L, each in the continuum.", "cluster": {"centre": "Si2", "centre's_charge": 1.85, "centre's_neighbours": [{"atoms": "Si2–N3", "group": "NH₂, which leaves", "length_ang": 1.702, "bond_order": 0.83, "charge": -1.07, "hydrogen_bonds_accepted": 0}, {"atoms": "Si2–N1", "group": "NH₂", "length_ang": 1.699, "bond_order": 0.83, "charge": -1.06, "hydrogen_bonds_accepted": 0, "angle_from_the_leaving_atom": 107}, {"atoms": "Si2–O4", "group": "OH", "length_ang": 1.661, "bond_order": 0.71, "charge": -0.93, "hydrogen_bonds_accepted": 0, "angle_from_the_leaving_atom": 106}, {"atoms": "Si2–O5", "group": "OH", "length_ang": 1.656, "bond_order": 0.71, "charge": -0.93, "hydrogen_bonds_accepted": 0, "angle_from_the_leaving_atom": 119}], "highest_filled_eV": -9.861, "lowest_empty_eV": 0.706}, "etchant_with_its_waters": {"molecules": "H₂PO₄⁻ + 3 H₂O", "highest_filled_eV": -10.132}}, "mechanism": "associative: the centre takes a new group, and the bond breaks afterwards", "lowest_path_found": [{"point": "the reactants' complex", "molecules": "SiH₆N₂O₂ + H₂PO₄⁻ + 3 H₂O", "free_energy_at_25_C_kJ_per_mol": {"ωB97M-V": 9.9, "PBE0-D3(BJ)": -3.2, "r²SCAN-D4": -4.9, "LC-ωPBE-D3(BJ)": 4.6, "ωB97M-V in C-PCM": 10.0}, "energy_without_thermal_terms_by_ωB97M-V_kJ_per_mol": -55.2, "centre": "Si2", "centre's_charge": 1.84, "centre's_neighbours": [{"atoms": "Si2–N5", "group": "NH₃, which leaves", "length_ang": 1.859, "bond_order": 0.49, "charge": -0.81, "hydrogen_bonds_accepted": 0}, {"atoms": "Si2–N1", "group": "NH₂", "length_ang": 1.696, "bond_order": 0.83, "charge": -1.06, "hydrogen_bonds_accepted": 0, "angle_from_the_leaving_atom": 109}, {"atoms": "Si2–O3", "group": "O", "length_ang": 1.582, "bond_order": 0.97, "charge": -1.06, "hydrogen_bonds_accepted": 2, "angle_from_the_leaving_atom": 104}, {"atoms": "Si2–O4", "group": "OH", "length_ang": 1.637, "bond_order": 0.77, "charge": -0.94, "hydrogen_bonds_accepted": 0, "angle_from_the_leaving_atom": 102}]}, {"point": "saddle 1", "what": "Between the two ends of its descents, Si2–O9 forms.", "unstable_mode_per_cm": "47i", "that_mode_mostly_changes": ["Si2–O9"], "free_energy_at_25_C_kJ_per_mol": {"ωB97M-V": 27.7, "PBE0-D3(BJ)": 24.2, "r²SCAN-D4": 16.9, "LC-ωPBE-D3(BJ)": 25.1, "ωB97M-V in C-PCM": 39.2}, "energy_without_thermal_terms_by_ωB97M-V_kJ_per_mol": -37.0, "centre": "Si2", "centre's_charge": 1.83, "centre's_neighbours": [{"atoms": "Si2–N5", "group": "NH₃, which leaves", "length_ang": 1.88, "bond_order": 0.5, "charge": -0.77, "hydrogen_bonds_accepted": 0}, {"atoms": "Si2–N1", "group": "NH₂", "length_ang": 1.699, "bond_order": 0.84, "charge": -1.06, "hydrogen_bonds_accepted": 0, "angle_from_the_leaving_atom": 97}, {"atoms": "Si2–O3", "group": "OH", "length_ang": 1.628, "bond_order": 0.78, "charge": -0.94, "hydrogen_bonds_accepted": 0, "angle_from_the_leaving_atom": 96}, {"atoms": "Si2–O4", "group": "OH", "length_ang": 1.627, "bond_order": 0.8, "charge": -0.95, "hydrogen_bonds_accepted": 0, "angle_from_the_leaving_atom": 96}, {"atoms": "Si2–O9", "group": "OH(P)", "length_ang": 2.427, "bond_order": 0.16, "charge": -0.86, "hydrogen_bonds_accepted": 0, "angle_from_the_leaving_atom": 178}]}, {"point": "intermediate 1", "what": "an adduct", "molecules": "SiH₈PN₂O₆⁻ + 3 H₂O", "free_energy_at_25_C_kJ_per_mol": {"ωB97M-V": 21.3, "PBE0-D3(BJ)": 17.8, "r²SCAN-D4": 10.3, "LC-ωPBE-D3(BJ)": 17.1, "ωB97M-V in C-PCM": 31.8}, "energy_without_thermal_terms_by_ωB97M-V_kJ_per_mol": -48.9, "centre": "Si2", "centre's_charge": 1.8, "centre's_neighbours": [{"atoms": "Si2–N5", "group": "NH₃, which leaves", "length_ang": 1.944, "bond_order": 0.44, "charge": -0.76, "hydrogen_bonds_accepted": 0}, {"atoms": "Si2–N1", "group": "NH₂", "length_ang": 1.709, "bond_order": 0.82, "charge": -1.06, "hydrogen_bonds_accepted": 0, "angle_from_the_leaving_atom": 91}, {"atoms": "Si2–O3", "group": "OH", "length_ang": 1.656, "bond_order": 0.73, "charge": -0.95, "hydrogen_bonds_accepted": 0, "angle_from_the_leaving_atom": 89}, {"atoms": "Si2–O4", "group": "OH", "length_ang": 1.649, "bond_order": 0.74, "charge": -0.96, "hydrogen_bonds_accepted": 0, "angle_from_the_leaving_atom": 90}, {"atoms": "Si2–O9", "group": "OH(P)", "length_ang": 1.958, "bond_order": 0.37, "charge": -0.82, "hydrogen_bonds_accepted": 0, "angle_from_the_leaving_atom": 178}]}, {"point": "saddle 2", "what": "Between the two ends of its descents, H21 moves from O9 to O12.", "unstable_mode_per_cm": "704i", "that_mode_mostly_changes": ["O9–H21", "O12–H21"], "free_energy_at_25_C_kJ_per_mol": {"ωB97M-V": 27.2, "PBE0-D3(BJ)": 19.6, "r²SCAN-D4": 8.4, "LC-ωPBE-D3(BJ)": 21.2, "ωB97M-V in C-PCM": 38.9}, "energy_without_thermal_terms_by_ωB97M-V_kJ_per_mol": -39.4, "centre": "Si2", "centre's_charge": 1.79, "centre's_neighbours": [{"atoms": "Si2–N5", "group": "NH₃, which leaves", "length_ang": 1.979, "bond_order": 0.41, "charge": -0.76, "hydrogen_bonds_accepted": 0}, {"atoms": "Si2–N1", "group": "NH₂", "length_ang": 1.715, "bond_order": 0.81, "charge": -1.05, "hydrogen_bonds_accepted": 0, "angle_from_the_leaving_atom": 90}, {"atoms": "Si2–O3", "group": "OH", "length_ang": 1.671, "bond_order": 0.71, "charge": -0.94, "hydrogen_bonds_accepted": 0, "angle_from_the_leaving_atom": 86}, {"atoms": "Si2–O4", "group": "OH", "length_ang": 1.659, "bond_order": 0.73, "charge": -0.96, "hydrogen_bonds_accepted": 0, "angle_from_the_leaving_atom": 87}, {"atoms": "Si2–O9", "group": "O(P)", "length_ang": 1.858, "bond_order": 0.45, "charge": -0.89, "hydrogen_bonds_accepted": 1, "angle_from_the_leaving_atom": 178}], "other_changing_bonds": [{"atoms": "O9–H21", "length_ang": 1.229, "bond_order": 0.4}, {"atoms": "O12–H21", "length_ang": 1.197, "bond_order": 0.43}]}, {"point": "intermediate 2", "what": "an adduct", "molecules": "SiH₈PN₂O₆⁻ + 3 H₂O", "free_energy_at_25_C_kJ_per_mol": {"ωB97M-V": -25.8, "PBE0-D3(BJ)": -30.3, "r²SCAN-D4": -35.0, "LC-ωPBE-D3(BJ)": -30.2, "ωB97M-V in C-PCM": -22.2}, "energy_without_thermal_terms_by_ωB97M-V_kJ_per_mol": -107.6, "centre": "Si2", "centre's_charge": 1.81, "centre's_neighbours": [{"atoms": "Si2–N5", "group": "NH₃, which leaves", "length_ang": 1.994, "bond_order": 0.4, "charge": -0.77, "hydrogen_bonds_accepted": 0}, {"atoms": "Si2–N1", "group": "NH₂", "length_ang": 1.743, "bond_order": 0.74, "charge": -1.02, "hydrogen_bonds_accepted": 1, "angle_from_the_leaving_atom": 89}, {"atoms": "Si2–O3", "group": "OH", "length_ang": 1.676, "bond_order": 0.7, "charge": -0.92, "hydrogen_bonds_accepted": 0, "angle_from_the_leaving_atom": 86}, {"atoms": "Si2–O4", "group": "OH", "length_ang": 1.674, "bond_order": 0.7, "charge": -0.92, "hydrogen_bonds_accepted": 1, "angle_from_the_leaving_atom": 85}, {"atoms": "Si2–O6", "group": "O(P)", "length_ang": 1.775, "bond_order": 0.54, "charge": -1.0, "hydrogen_bonds_accepted": 0, "angle_from_the_leaving_atom": 179}]}, {"point": "saddle 3", "what": "Between the two ends of its descents, Si2–N5 breaks.", "unstable_mode_per_cm": "110i", "that_mode_mostly_changes": ["Si2–N5"], "free_energy_at_25_C_kJ_per_mol": {"ωB97M-V": -17.8, "PBE0-D3(BJ)": -17.1, "r²SCAN-D4": -22.5, "LC-ωPBE-D3(BJ)": -16.1, "ωB97M-V in C-PCM": -19.4}, "energy_without_thermal_terms_by_ωB97M-V_kJ_per_mol": -76.6, "centre": "Si2", "centre's_charge": 1.87, "centre's_neighbours": [{"atoms": "Si2–N5", "group": "NH₃, which leaves", "length_ang": 2.722, "bond_order": 0.13, "charge": -0.84, "hydrogen_bonds_accepted": 0}, {"atoms": "Si2–N1", "group": "NH₂", "length_ang": 1.724, "bond_order": 0.77, "charge": -1.02, "hydrogen_bonds_accepted": 1, "angle_from_the_leaving_atom": 81}, {"atoms": "Si2–O3", "group": "OH", "length_ang": 1.646, "bond_order": 0.74, "charge": -0.91, "hydrogen_bonds_accepted": 0, "angle_from_the_leaving_atom": 79}, {"atoms": "Si2–O4", "group": "OH", "length_ang": 1.643, "bond_order": 0.75, "charge": -0.93, "hydrogen_bonds_accepted": 0, "angle_from_the_leaving_atom": 76}, {"atoms": "Si2–O9", "group": "O(P)", "length_ang": 1.681, "bond_order": 0.64, "charge": -0.99, "hydrogen_bonds_accepted": 0, "angle_from_the_leaving_atom": 178}]}, {"point": "the products' complex", "molecules": "SiH₆PNO₇²⁻ + NH₄⁺ + 2 H₂O", "free_energy_at_25_C_kJ_per_mol": {"ωB97M-V": -69.9, "PBE0-D3(BJ)": -71.2, "r²SCAN-D4": -83.6, "LC-ωPBE-D3(BJ)": -75.7, "ωB97M-V in C-PCM": -55.1}, "energy_without_thermal_terms_by_ωB97M-V_kJ_per_mol": -152.2, "centre": "Si2", "centre's_charge": 1.84, "centre's_neighbours": [{"atoms": "Si2–N5", "group": "NH₄, which leaves", "length_ang": 3.611, "bond_order": 0, "charge": -0.62, "hydrogen_bonds_accepted": 0}, {"atoms": "Si2–N1", "group": "NH₃", "length_ang": 1.991, "bond_order": 0.4, "charge": -0.76, "hydrogen_bonds_accepted": 0}, {"atoms": "Si2–O3", "group": "OH", "length_ang": 1.678, "bond_order": 0.7, "charge": -0.93, "hydrogen_bonds_accepted": 0}, {"atoms": "Si2–O4", "group": "OH", "length_ang": 1.676, "bond_order": 0.7, "charge": -0.94, "hydrogen_bonds_accepted": 1}, {"atoms": "Si2–O6", "group": "O(P)", "length_ang": 1.751, "bond_order": 0.58, "charge": -1.02, "hydrogen_bonds_accepted": 0}, {"atoms": "Si2–O11", "group": "OH", "length_ang": 1.669, "bond_order": 0.71, "charge": -0.94, "hydrogen_bonds_accepted": 0}]}], "barrier": {"at_25_C_kJ_per_mol": {"ωB97M-V": 27.7, "PBE0-D3(BJ)": 27.4, "r²SCAN-D4": 21.8, "LC-ωPBE-D3(BJ)": 25.1, "ωB97M-V in C-PCM": 39.2}, "range_over_the_methods_kJ_per_mol": 17.4, "that_range_as_percent_of_ωB97M-V's_barrier": 63, "by_ωB97M-V_it_runs": "from the separate reactants to saddle 1", "its_parts_by_ωB97M-V_kJ_per_mol": {"energy_in_a_vacuum": 45.5, "the_continuum": -82.5, "zero_point_energy": 13.2, "thermal_enthalpy": -1.8, "minus_T_times_entropy": 53.3}, "the_same_rise_by_the_structures'_B3LYP-D4_kJ_per_mol": 22.8}, "rates": [{"celsius": 25, "barrier_by_ωB97M-V_kJ_per_mol": 27.7, "log10_of_the_rate_per_second_with_1_mol_per_L_of_etchant": {"ωB97M-V": 7.9, "PBE0-D3(BJ)": 8.0, "r²SCAN-D4": 9.0, "LC-ωPBE-D3(BJ)": 8.4, "ωB97M-V in C-PCM": 5.9}, "log10_of_the_dilute_rate_constant_from_the_separate_reactants_by_ωB97M-V_L_per_mol_s": 7.9}, {"celsius": 80, "barrier_by_ωB97M-V_kJ_per_mol": 38.7, "log10_of_the_rate_per_second_with_1_mol_per_L_of_etchant": {"ωB97M-V": 7.1, "PBE0-D3(BJ)": 7.7, "r²SCAN-D4": 8.8, "LC-ωPBE-D3(BJ)": 7.6, "ωB97M-V in C-PCM": 5.4}}, {"celsius": 160, "barrier_by_ωB97M-V_kJ_per_mol": 55.8, "log10_of_the_rate_per_second_with_1_mol_per_L_of_etchant": {"ωB97M-V": 6.2, "PBE0-D3(BJ)": 6.9, "r²SCAN-D4": 7.8, "LC-ωPBE-D3(BJ)": 6.8, "ωB97M-V in C-PCM": 4.8}}], "another_path": {"mechanism": "associative: the centre takes a new group, and the bond breaks afterwards", "points": ["the reactants' complex", {"point": "saddle 4", "what": "Between the two ends of its descents, Si2–O8 forms.", "unstable_mode_per_cm": "38i", "that_mode_mostly_changes": ["Si2–O8"], "free_energy_at_25_C_kJ_per_mol": {"ωB97M-V": 30.8, "PBE0-D3(BJ)": 24.9, "r²SCAN-D4": 16.4, "LC-ωPBE-D3(BJ)": 27.7, "ωB97M-V in C-PCM": 41.6}, "energy_without_thermal_terms_by_ωB97M-V_kJ_per_mol": -36.5, "centre": "Si2", "centre's_charge": 1.86, "centre's_neighbours": [{"atoms": "Si2–N5", "group": "NH₃, which leaves", "length_ang": 1.855, "bond_order": 0.53, "charge": -0.78, "hydrogen_bonds_accepted": 0}, {"atoms": "Si2–N1", "group": "NH₂", "length_ang": 1.693, "bond_order": 0.85, "charge": -1.06, "hydrogen_bonds_accepted": 0, "angle_from_the_leaving_atom": 102}, {"atoms": "Si2–O3", "group": "OH", "length_ang": 1.634, "bond_order": 0.76, "charge": -0.91, "hydrogen_bonds_accepted": 1, "angle_from_the_leaving_atom": 99}, {"atoms": "Si2–O4", "group": "OH", "length_ang": 1.606, "bond_order": 0.85, "charge": -0.95, "hydrogen_bonds_accepted": 0, "angle_from_the_leaving_atom": 100}, {"atoms": "Si2–O8", "group": "O(P)", "length_ang": 2.946, "bond_order": 0.06, "charge": -1.08, "hydrogen_bonds_accepted": 1, "angle_from_the_leaving_atom": 179}]}, "intermediate 2", "saddle 3", "the products' complex"], "barrier_at_25_C_kJ_per_mol": {"ωB97M-V": 30.8, "PBE0-D3(BJ)": 28.1, "r²SCAN-D4": 21.3, "LC-ωPBE-D3(BJ)": 27.7, "ωB97M-V in C-PCM": 41.6}}, "net_reaction": {"about": "That bond's reaction with the neutral reagent, between separate molecules in the continuum with no explicit water, each at 1 mol/L but for water, which is pure. The form of N[Si](O)(O)OP(=O)(O)O that is used has NH₃(Si) and O(P) in place of the named form's NH₂(Si) and OH(P), since none was found that is clearly lower by ωB97M-V. Against eight measured equilibria, ωB97M-V's net reactions are 28 kJ/mol (109%) too favourable for the four in which HF replaces a borate's OH, and 6 (47%) off on average for the rest.", "smiles": "N[Si](N)(O)O + O=P(O)(O)O >> N + N[Si](O)(O)OP(=O)(O)O", "free_energy_at_25_C_kJ_per_mol": {"ωB97M-V": -52.5, "PBE0-D3(BJ)": -55.2, "r²SCAN-D4": -59.4, "LC-ωPBE-D3(BJ)": -55.1, "CCSD(T)": -53.9, "ωB97M-V in C-PCM": -48.9}, "energy_without_thermal_terms_by_ωB97M-V_kJ_per_mol": -70.2}, "other_saddles_or_held_points": {"about": "These are the structures' own B3LYP-D4 energies, with no thermal terms, above the reactants' complex. None is on the paths above.", "list": [{"between": ["the products' complex", "an adduct"], "is_a_saddle": true, "energy_kJ_per_mol": -6.4, "changing_bonds_ang": ["Si–N 2.77"]}, {"between": ["intermediate 2", "an adduct"], "is_a_saddle": true, "energy_kJ_per_mol": 5.2, "changing_bonds_ang": ["N–H 1.38", "O–H 1.43", "O–H 1.07", "O–H 1.15"]}, {"between": ["an adduct", "an adduct"], "is_a_saddle": true, "energy_kJ_per_mol": 17.1, "changing_bonds_ang": ["N–H 1.31", "O–H 1.03", "O–H 1.20", "O–H 1.53"]}, {"between": ["intermediate 2", "an adduct"], "is_a_saddle": true, "energy_kJ_per_mol": 32.3, "changing_bonds_ang": ["N–H 1.49", "O–H 1.47", "O–H 1.41", "O–H 1.05", "O–H 1.07", "O–H 1.09"]}, {"between": ["the reactants' complex", "an adduct"], "is_a_saddle": true, "energy_kJ_per_mol": 47.1, "changing_bonds_ang": ["Si–O 2.67"]}, {"between": ["intermediate 2", "an adduct"], "is_a_saddle": true, "energy_kJ_per_mol": 49.0, "changing_bonds_ang": ["O–H 2.29"]}]}, "starts_in_the_search": 9016, "series": ["Si–NH₂, with NH₂ or OH on the centre, in which what changes is the number of OH groups on the centre", "Si(NH₂)(OH)₂–NH₂ with each etchant"], "structures_ang": {"the separate cluster": ["N -1.105 -0.636 -1.033", "Si 0.102 0.155 -0.137", "N -0.211 -0.137 1.510", "O 1.692 -0.255 -0.388", "O 0.032 1.710 -0.703", "H -1.386 -1.586 -0.805", "H -1.252 -0.430 -2.019", "H -1.145 -0.020 1.897", "H 0.505 0.013 2.217", "H 1.991 -1.107 -0.038", "H 0.778 2.294 -0.502"], "the reactants' complex": ["N -2.330 1.355 1.764", "Si -1.632 0.400 0.548", "O -0.754 -0.804 1.076", "O -2.813 0.097 -0.544", "N -0.443 1.430 -0.442", "O 2.247 -2.462 -2.400", "P 1.602 -1.430 -1.531", "O 0.846 -2.164 -0.340", "O 2.792 -0.595 -0.843", "O 0.649 -0.451 -2.197", "O -1.880 -1.100 -2.770", "O 2.109 1.291 0.953", "O 1.070 -0.257 2.903", "H -2.978 2.109 1.547", "H -1.839 1.523 2.639", "H 0.183 -1.584 0.213", "H -2.543 -0.369 -1.382", "H -0.856 2.278 -0.845", "H 0.380 1.708 0.120", "H 1.590 -1.061 3.054", "H 2.513 0.120 -0.204", "H -0.909 -0.935 -2.613", "H -1.982 -2.063 -2.734", "H -0.047 0.849 -1.220", "H 1.840 0.770 1.757", "H 0.349 -0.525 2.257", "H 2.835 1.868 1.233"], "saddle 1": ["N 0.246 0.444 2.414", "Si 1.457 0.413 1.223", "O 1.801 -1.015 0.521", "O 1.884 1.746 0.394", "N 2.934 0.416 2.386", "O -0.342 0.297 -2.743", "P -0.736 1.252 -1.619", "O 0.212 2.436 -1.453", "O -0.502 0.426 -0.211", "O -2.207 1.643 -1.667", "O -3.876 -0.420 -1.537", "O -1.995 -1.786 -0.119", "O 1.120 -1.735 -1.950", "H 0.455 0.733 3.366", "H -0.723 0.621 2.168", "H 1.494 -1.249 -0.400", "H 1.265 2.074 -0.338", "H 3.815 0.406 1.859", "H 2.966 1.245 2.992", "H -3.290 0.393 -1.599", "H -1.016 -0.430 -0.164", "H -2.749 -1.402 -0.639", "H -4.632 -0.151 -0.995", "H 2.954 -0.404 3.004", "H -1.615 -2.470 -0.691", "H 0.546 -0.978 -2.286", "H 0.533 -2.504 -1.917"], "intermediate 1": ["N 0.335 0.340 2.344", "Si 1.361 0.353 0.977", "O 1.791 -1.055 0.220", "O 1.969 1.748 0.342", "N 2.938 0.192 2.103", "O -0.620 0.523 -2.635", "P -0.765 1.438 -1.433", "O 0.203 2.603 -1.389", "O -0.255 0.487 -0.120", "O -2.202 1.796 -1.104", "O -3.917 -0.216 -0.887", "O -1.827 -1.544 0.187", "O 0.735 -1.719 -2.209", "H 0.664 0.244 3.299", "H -0.668 0.482 2.289", "H 1.352 -1.292 -0.634", "H 1.383 2.191 -0.333", "H 3.039 0.975 2.756", "H 2.945 -0.668 2.661", "H -4.169 -0.505 -1.777", "H -0.859 -0.328 0.005", "H -2.660 -1.193 -0.229", "H -3.313 0.571 -1.027", "H 3.788 0.176 1.532", "H -1.534 -2.266 -0.391", "H 0.198 -0.898 -2.404", "H 0.086 -2.435 -2.142"], "saddle 2": ["N 0.296 0.194 2.357", "Si 1.247 0.459 0.954", "O 1.863 -0.825 0.081", "O 1.766 1.967 0.499", "N 2.883 0.332 2.059", "O -0.389 0.635 -2.589", "P -0.797 1.442 -1.360", "O -0.052 2.760 -1.215", "O -0.313 0.531 -0.054", "O -2.306 1.570 -1.204", "O -3.700 -0.655 -1.065", "O -1.473 -1.596 -0.065", "O 0.282 -1.834 -2.037", "H 0.671 0.057 3.290", "H -0.716 0.259 2.350", "H 1.334 -1.171 -0.667", "H 1.155 2.417 -0.147", "H 3.718 0.434 1.475", "H 2.934 1.064 2.773", "H -3.239 0.238 -1.138", "H -0.928 -0.533 -0.001", "H -2.392 -1.374 -0.420", "H -4.412 -0.533 -0.419", "H 2.973 -0.567 2.541", "H -0.968 -1.994 -0.823", "H 0.031 -0.915 -2.368", "H 0.533 -2.362 -2.808"], "intermediate 2": ["N -1.337 -0.958 1.336", "Si 0.075 0.031 1.593", "O 0.885 0.025 3.060", "O 0.478 1.222 0.488", "N -1.094 1.422 2.412", "O 1.137 -1.208 0.895", "P 1.841 -1.464 -0.491", "O 2.177 -0.108 -1.102", "O 0.739 -2.186 -1.413", "O 2.971 -2.433 -0.335", "O -1.638 -0.952 -1.467", "O 1.135 0.891 -3.352", "O -1.034 1.765 -1.838", "H -1.174 -1.964 1.318", "H -2.198 -0.766 1.844", "H 1.635 -0.587 3.075", "H -0.614 1.704 -0.952", "H -0.547 2.250 2.665", "H -1.563 1.107 3.266", "H 1.172 0.917 -0.151", "H -0.129 -1.691 -1.504", "H -1.826 1.744 1.770", "H -1.670 -0.919 -0.473", "H 1.545 0.455 -2.555", "H 0.851 0.159 -3.919", "H -0.293 1.549 -2.453", "H -1.524 -0.007 -1.717"], "saddle 3": ["N -1.288 -0.771 -1.156", "Si -0.658 -0.724 0.448", "O -0.847 -2.038 1.421", "O -0.808 0.733 1.192", "N -3.311 -0.544 1.024", "O 2.382 0.309 -1.587", "P 2.196 0.169 -0.009", "O 1.752 1.490 0.587", "O 0.992 -0.866 0.156", "O 3.443 -0.454 0.540", "O 0.463 3.368 -0.877", "O 3.010 -2.695 2.065", "O 0.120 1.235 -2.624", "H -2.300 -0.777 -1.267", "H -0.892 -1.508 -1.742", "H -1.763 -2.222 1.673", "H 1.000 2.738 -0.331", "H -3.453 -0.366 2.022", "H -3.601 0.310 0.542", "H -3.983 -1.268 0.758", "H 1.561 0.665 -2.052", "H 2.051 -2.826 2.024", "H 1.099 4.014 -1.219", "H 3.166 -1.888 1.514", "H -0.485 0.616 -2.138", "H 0.112 2.068 -2.097", "H 0.042 1.232 1.132"], "the products' complex": ["N -3.095 0.203 1.049", "Si -1.481 -0.435 0.074", "O -2.351 -1.855 -0.128", "O -1.740 0.875 -0.940", "N 0.465 2.606 0.135", "O -0.097 -1.065 -0.795", "P 0.994 -0.365 -1.741", "O 0.220 0.482 -2.752", "O 1.822 -1.487 -2.346", "O 1.852 0.540 -0.815", "O -0.675 -0.164 1.510", "O 2.092 -0.713 1.489", "O 2.978 -2.852 -0.263", "H -3.926 0.206 0.452", "H -2.975 1.159 1.396", "H -1.861 -2.513 -0.643", "H -1.147 0.852 -1.737", "H 0.748 3.512 -0.253", "H -0.503 2.391 -0.150", "H -3.311 -0.382 1.861", "H 0.277 -0.404 1.521", "H 0.514 2.645 1.157", "H 2.587 -2.401 -1.056", "H 2.651 -0.230 2.115", "H 2.107 -0.181 0.636", "H 2.764 -2.237 0.466", "H 1.092 1.811 -0.241"], "saddle 4": ["N 2.071 1.749 -0.568", "Si 0.971 1.092 0.540", "O 1.170 -0.463 1.001", "O -0.553 1.584 0.407", "N 1.454 1.941 2.117", "O -2.100 0.413 -1.228", "P -1.277 -0.525 -2.145", "O 0.213 -0.197 -1.998", "O -1.499 -2.036 -1.577", "O -1.780 -0.568 -3.568", "O 1.894 -1.942 -1.060", "O -1.145 -2.107 1.138", "O -3.385 -0.505 0.932", "H 3.070 1.702 -0.370", "H 1.893 1.565 -1.554", "H 1.550 -1.082 0.308", "H -1.188 1.127 -0.264", "H 0.906 1.604 2.920", "H 2.443 1.797 2.362", "H -3.455 0.254 1.529", "H -1.317 -2.114 -0.603", "H 1.263 -1.326 -1.551", "H 2.777 -1.744 -1.407", "H 1.309 2.958 2.070", "H -0.376 -1.506 1.226", "H -2.970 -0.143 0.100", "H -1.937 -1.529 1.246"]}, "run_times": ["search by a learned potential (OrbMol-v2) plus a model of solvation (27 atoms): 717 s on 32 vCPUs (Intel Xeon).", "convergence of saddles, with the descents to their ends, by B3LYP-D4 in C-PCM water, in PySCF, 10 runs (27 atoms): 508 to 1,048 s each on 8 vCPUs (AMD EPYC, Intel Xeon).", "relaxation of the lowest candidates by B3LYP-D4 in C-PCM water, in PySCF, 8 runs (15 to 27 atoms): 45 to 576 s each on 8 vCPUs (AMD EPYC, Intel Xeon).", "vibrations by B3LYP-D4 in C-PCM water, in PySCF, 8 runs (27 atoms): 443 to 978 s each on 32 vCPUs (AMD EPYC, Intel Xeon).", "def2-TZVPD single points in PySCF, in four functionals in SMD water, and in ωB97M-V also in C-PCM and a vacuum, 14 runs (27 atoms): 619 to 930 s each on 8 vCPUs (AMD EPYC, Intel Xeon).", "search by a learned potential (OrbMol-v2) plus a model of solvation, 3 runs (11 to 16 atoms): 59 to 438 s each on 16 vCPUs (AMD EPYC, Intel Xeon).", "relaxation of the lowest candidates by B3LYP-D4 in C-PCM water, in PySCF, 4 runs (4 to 16 atoms): 19 to 199 s each on 4 vCPUs (AMD EPYC, Intel Xeon).", "vibrations by B3LYP-D4 in C-PCM water, in PySCF, 3 runs (4 to 11 atoms): 12 to 155 s each on 4 vCPUs (AMD EPYC).", "vibrations by B3LYP-D4 in C-PCM water, in PySCF, 2 runs (15 to 16 atoms): 188 to 207 s each on 16 vCPUs (AMD EPYC).", "search by a learned potential (OrbMol-v2) plus a model of solvation, 2 runs (4 to 8 atoms): 14 to 161 s each on 4 vCPUs (AMD EPYC).", "def2-TZVPD single points in PySCF, in four functionals in SMD water, and in ωB97M-V also in C-PCM and a vacuum, 5 runs (4 to 16 atoms): 14 to 317 s each on 4 vCPUs (AMD EPYC)."]}